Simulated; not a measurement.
{"formula": "NiMn5O12", "space_group": "C2/m", "property": "relaxed structure and formation energy", "method": {"name": "r²SCAN+U+rVV10 (U = 2.4 eV on Ni and 1.7 eV on Mn)", "program": "dft", "known_error": "On oxides and halides with a U in our tests, it missed measured formation enthalpies by 0.03 eV per atom and volumes by 2% on average. Its competing phases and elements may have used any of our builds. Put on one zero, their energies agreed within 0.13 meV per atom in nine of ten, but about one magnetic run in fifty ended in another state."}, "notes": ["A learned potential took the relaxation's first steps, and DFT finished it. No distortion of lower symmetry was looked for, except any that an order of spins or orbitals brings, so the crystal may be unstable against one.", "The hull is built from a list of measured and predicted phases of these elements, in the same method. Most of those were relaxed by a learned potential and then loosely by DFT, which in a few left the potential's cell as it was.", "The energies of the metals with a U, and of O₂, F₂ and Cl₂, each have a shift that is fitted to measured formation enthalpies.", "A label such as Mn1 counts that element's sites, in the structure's order.", "The formation energy is relative to Ni's fitted energy, Mn's fitted energy and O₂'s fitted energy.", "Our list of phases has no other structure of this formula, so none was compared.", "In our tests on oxides, the gap in r²SCAN with a U missed measured ones by 0.5 eV on average, and was about as often too wide as too narrow.", "r²SCAN+U+rVV10 can choose the wrong magnetic order, or give one to a crystal that really has none."], "caution": "Some of these results are doubtful; see the notes after them.", "structure": {"cell": {"a": 4.934, "b": 8.546, "c": 8.959, "beta": 100.58}, "sites": [["Ni", "2a", 0, 0, 0], ["Mn", "2d", 0, 0.5, 0.5], ["Mn", "4g", 0, 0.3333, 0], ["Mn", "4h", 0, 0.1666, 0.5], ["O", "4i", 0.1307, 0, 0.3921], ["O", "4i", 0.2929, 0, 0.8932], ["O", "8j", 0.1999, 0.1643, 0.1068], ["O", "8j", 0.1306, 0.3333, 0.3918]], "relaxed_in": "r²SCAN+U+rVV10 (U = 2.4 eV on Ni and 1.7 eV on Mn)", "before_relaxation": {"source": "a calculated one from the Alexandria database", "space_group": "C2/m", "cell": {"a": 5.041, "b": 8.74, "c": 10.028, "beta": 90.07}, "sites": [["Ni", "2a", 0, 0, 0], ["Mn", "2d", 0, 0.5, 0.5], ["Mn", "4g", 0, 0.3334, 0], ["Mn", "4h", 0, 0.1666, 0.5], ["O", "4i", 0.1664, 0, 0.4038], ["O", "4i", 0.3278, 0, 0.9054], ["O", "8j", 0.1641, 0.164, 0.0946], ["O", "8j", 0.1663, 0.3333, 0.4037]]}}, "values": {"formation_energy_eV_per_atom": -1.583, "energy_above_hull_meV_per_atom": 110, "band_gap_eV": 1.64, "density_g_per_cm3": 4.7, "volume_Å3_per_atom": 10.31, "magnetic_order": "ferromagnetic", "kind_of_order_is_decided_in_this_method": true, "net_moment_μB_per_formula_unit": 15.0, "dimensions_of_bonding": 2, "is_polar": false, "nearest_neighbours_Å": {"Ni–O": 1.87, "Mn–O": 1.9}, "neighbours": {"Ni": "6 O at 1.87 Å [NiO₆ octahedron, angles 83 to 97°]", "Mn1, Mn2 and Mn3": "6 O at 1.90 to 1.91 Å [MnO₆ octahedron, angles 81 to 98°]", "O1 and O4": "3 Mn at 1.90 Å", "O2 and O3": "1 Ni at 1.87 Å and 2 Mn at 1.91 Å"}, "shortest_distances_of_other_pairs_Å": {"Mn–Mn": 2.85, "Ni–Mn": 2.85}, "lowest_mixture_of_other_formulas": [{"formula": "MnO2", "space_group": "P4_2/mnm", "share_of_atoms": 0.667, "formation_energy_eV_per_atom": -1.849, "structure_is_from": "the Materials Project"}, {"formula": "NiMnO3", "space_group": "R-3", "share_of_atoms": 0.278, "formation_energy_eV_per_atom": -1.657, "structure_is_from": "the Materials Project"}, {"formula": "O2", "share_of_atoms": 0.056}], "energy_above_that_mixture_meV_per_atom": 110}, "notes_on_the_results": {"notes": ["Through its 6 O, Ni shares edges with 6 Mn. Through their 6 O, Mn1 and Mn3 each share edges with 6 Mn. Through its 6 O, Mn2 shares edges with 3 Ni and 3 Mn.", "The strongest bonds, judged by their lengths, form layers, and the shortest contact between those is O–O at 2.99 Å.", "Occupations of the d shells' natural orbitals, out of 1 for each spin, with U = 1.7 eV on Mn and 2.4 eV on Ni: Ni, majority 1.00 × 2, 0.99, 0.59 × 2 and minority 1.00 × 3, 0.48 × 2; Mn1, majority 0.99 × 3, 0.51 × 2 and minority 0.32 × 2, 0.11 × 3; Mn2, majority 0.99 × 3, 0.51 × 2 and minority 0.32 × 2, 0.11 × 2, 0.10; Mn3, majority 0.99 × 3, 0.51 × 2 and minority 0.32 × 2, 0.11 × 3.", "Whether the band gap is direct is left open, since the calculated cell is nearly 3 copies of a smaller one, whose bands it folds together."]}, "run_times": {"relaxation_and_ground_state": ["The learned potential PET-OMat, first guess at the structure, which DFT may not use (18 atoms): 9 s on 4 vCPUs (Intel Xeon).", "r²SCAN+U+rVV10 single point (18 atoms, 48 k-points, spin-polarised): 12 s on 16 vCPUs (AMD EPYC).", "r²SCAN+U+rVV10 relaxation (18 atoms, 48 k-points, spin-polarised, 9 steps): 22 s on 16 vCPUs (AMD EPYC).", "r²SCAN+U+rVV10 relaxation, 5 runs (spin-polarised): from 10 s (18 atoms, 60 k-points, 2 steps) to 96 s (36 atoms, 128 k-points, 2 steps) on 16 vCPUs (AMD EPYC), summing to 3.2 min.", "r²SCAN+U+rVV10 single point, 42 runs (spin-polarised): from 8 s (18 atoms, 48 k-points) to 28 s (72 atoms, 20 k-points, light settings) on 16 vCPUs, summing to 11 min.", "r²SCAN+U+rVV10 single point (18 atoms, 60 k-points, light settings): 16 s on 4 vCPUs (AMD EPYC).", "r²SCAN+U+rVV10 single point with band energies, 4 runs (18 atoms, 256 k-points, spin-polarised): from 22 s (bands at 30 k-points) to 37 s (bands at 103 k-points) on 16 vCPUs (AMD EPYC), summing to 1.9 min.", "Together these used 4.4 vCPU-hours."]}}